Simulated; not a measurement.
{"formula": "RbFeS2", "space_group": "Immm", "property": "Bader charges", "method": {"name": "r²SCAN+rVV10, with Bader's analysis of the density", "program": "our DFT code", "known_error": "In our tests on over 100 crystals, our DFT code's and VASP's mean charges of an element differed by 0.01 e in the median, and by about 0.3 e at most, in perchlorates, where our DFT code's match a calculation with all the electrons."}, "notes": ["Sites are numbered by element in the order of the structure's list, and are given only where an element's atoms differ by 0.05 e or more.", "A Bader charge is not an oxidation state: in a salt it's usually smaller, and in an alloy it also counts how the atoms share the space.", "Our own script averages the atoms' charges, and gives any maximum of the density on a bond between two like atoms of a non-metal or metalloid to those atoms.", "The remaining notes are on the crystal's structure and ground state.", "A real form can lie above another if it is made at high pressure or temperature. DFT can also misrank two forms, as r²SCAN puts rutile above anatase, and hcp Co above bcc.", "Without a U, the gap in r²SCAN+rVV10 of a compound with moments on an open d shell can be several times too narrow.", "r²SCAN+rVV10 can choose the wrong magnetic order, or give one to a crystal that really has none."], "values": {"mean_charges_e": {"Rb": 0.84, "Fe": 1.08, "S": -0.96}, "charges_of_unlike_sites_e": {"S1": -0.93, "S2": -1.0}, "mean_basin_volumes_Å3": {"Rb": 27.9, "Fe": 11.4, "S": 32.2}}, "structure": {"cell": {"a": 5.386, "b": 6.854, "c": 11.232}, "sites": [["Rb", "4i", 0, 0, 0.3282], ["Fe", "4e", 0.2492, 0, 0], ["S", "4g", 0, 0.257, 0], ["S", "4j", 0.5, 0, 0.1583]], "relaxed_in": "r²SCAN+rVV10", "starting_structure": "a calculated one from the Materials Project"}, "ground_state": {"method": "r²SCAN+rVV10", "program": "our DFT code", "energy_above_hull_meV_per_atom": 8, "magnetic_order": "antiferromagnetic"}, "notes_on_the_results": {"notes": ["The remaining notes are on the crystal's structure and ground state.", "The crystal lies 8 meV per atom above another structure of this formula, one from the Materials Project in space group C2/c."]}, "run_times": {"this_property": ["Our DFT code, r²SCAN+rVV10 single point with Bader charges (8 atoms, 240 k-points, spin-polarised): 28 s on 16 vCPUs (AMD EPYC)."]}}